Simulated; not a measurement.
{"step": "O2* → 2 O*", "covered_by": "CH2CHCH2*, 2 in the cell, or 1.8 a nm²", "face": "Ir(211)", "about": "Part of a network of reactions for the thermal atomic layer deposition of Ir on itself. The slab was cut from the crystal at rev-vdW-DF2's lattice (a = 3.859 Å), and is 8.5 Å thick, with its lowest 50% of atoms held. It has (111) terraces three atoms wide, between (100) steps. In rev-vdW-DF2's tests of this slab with Cl, CO and an adatom, a finer k-mesh than the energies' moved an energy of adsorption by up to 0.008 eV (0.4%), a wider cell (where the site was the same) by 0.009 eV (0.5%), and more held layers by 0.02 eV (1.2%), where the percentages are of those energies' mean size.", "method": "Plane-wave PAW DFT in our DFT code. rev-vdW-DF2 made the structures and vibrations, from starts that learned potentials proposed, and r²SCAN+rVV10, optB88-vdW and RPBE are single points on those structures. optB88-vdW is close kin to rev-vdW-DF2, so their agreement shows little. RPBE has no dispersion, so it binds large fragments too weakly, to the slab and to each other. A star marks what is adsorbed. Energies are electronic, with no zero-point energy unless they say so. PET-MAD ran with D3 dispersion. The slab is Ir72, with its lowest 36 atoms held, in a cell of 1.09 nm² by 25 Å, with a dipole correction. Its k-mesh is 2×2 shifted for structures and 3×3 shifted for energies, which are extrapolated from a Gaussian smearing of 0.2 eV. Each energy had a search for lower electronic states. rev-vdW-DF2's also tested for a magnet, and the other methods have spin only where it found one. In a bond or a structure the slab's atoms are marked (s) and the layer's (l), and z is from the slab's highest atom under the layer alone. Atoms count as bonded within 1.22 times the sum of their covalent radii plus 0.1 Å, and hollows of different stacking aren't told apart. Wavenumbers are with the slab held still, so by the reduced mass the stretch of a bond to one of its atoms is too low, by up to about half where that atom is much the lighter. The layer is held still too, so the stretch of a heavy atom's bond to one of its light atoms can be several times too low. The layer's copies are spectators, and whatever the equation names is added to them. Every structure has that same count, which stay whole on the slab but are arranged anew, and its energy is taken against the layer alone, as its own search arranged it, which needn't be the lowest way. What is added can squeeze the spectators into the rest of a small cell, which can cost more than on a wide face at this coverage. Only a metal atom that is added, bare or in a complex, may bond to spectators, and not if one of its ligands is their like. Any other bond to one counts as another species, and so as another step. Whether such a layer would form, or last at a process's temperature, isn't tested here. Each reactant and product is at its lowest found, in a cell of its own with the whole layer. But O2* was sought by landing the free molecule, so a lower form may lie behind a barrier. A path may pass through such a form, and the values still count from the given one.", "the_layer_alone_in_rev-vdW-DF2": {"copies_by_their_bonds": {"C to 1 Ir (×2); C to 2 Ir": 2}}, "search": "The learned potential PET-MAD began 18 scans and 40 guesses with the bonds half made, tried tops in 64 further arrangements of the spectators, and refined the lowest. DFT tried 3 of its lowest paths, and a lower one may exist. Moves between sites, of the spectators too, are taken to be faster than the step.", "known_errors": ["Against 15 barriers of small molecules on Ru, Rh, Ir and NiAl, derived from measurements (three are those of functionals that match molecular beams, one of them RPBE), the mean absolute error was 0.41 eV (46% of the mean size) in rev-vdW-DF2, 0.50 (55%) in r²SCAN+rVV10, 0.35 (39%) in optB88-vdW and 0.16 (18%) in RPBE. On average rev-vdW-DF2 put the 7 from the gas 0.56 eV (77%) too low, the 5 splittings on the surface 0.29 eV (31%) too low and the 3 recombinations 0.28 eV (22%) too high. In rev-vdW-DF2, 29 differences between them of over 0.2 eV (0.87 on average) were 58% off, and 86% had the right sign. So rev-vdW-DF2 missed our pass mark (0.2 eV and 25%, with differences under 50% off and 85% right in sign). RPBE met it. Trends between faces are barely tested. No measured case had a halogen, a precursor or a large ligand, or was on Mo or a silicide.", "That check is of clean faces. Among spectators only two values were checked, water's binding among O on Ru and CO's barrier to burning among O on Rh (with 0.44 of a layer, against the measured 0.5), and the mean absolute error was 0.18 eV (20% of the mean size) in rev-vdW-DF2, 0.33 (37%) in r²SCAN+rVV10, 0.18 (21%) in optB88-vdW and 0.27 (30%) in RPBE. These are too few for a pass.", "A lower arrangement may exist. A fragment that is no step's reactant has seldom had such a start.", "Of 161 random states and tops on covered faces, a search twice as long from another seed found one lower by over 0.1 eV for 29 (18%), by 1.12 eV at most, and only a higher one for 25. It found one for 1 of the 2 that had none.", "In 14 random cases with no spin in the narrower cells, VASP's r²SCAN+rVV10 gave the saddles' heights over their two ends within 0.008 eV of this program's on average (1.0% of their mean size), and 0.04 eV at worst."], "outcome": "In DFT a rough band between a minimum of the reactants and one of the products showed no saddle above both, so the top is the highest minimum on it.", "top_above_the_reactants_eV": {"covered": {"rev-vdW-DF2": 0.0, "r²SCAN+rVV10": 0.0, "optB88-vdW": 0.01, "RPBE": 0.01, "range": "0.01 eV, of values near zero (0.01 eV without RPBE)"}}, "top_above_the_free_molecule_eV": {"covered": {"rev-vdW-DF2": -2.6, "r²SCAN+rVV10": -2.54, "optB88-vdW": -2.63, "RPBE": -1.91, "range": "0.72 eV, 30% of their mean size (0.09 eV without RPBE)", "signs": "agree"}, "clean": {"rev-vdW-DF2": -2.56, "r²SCAN+rVV10": -2.49, "optB88-vdW": -2.58, "RPBE": -1.97}}, "top_above_the_products_eV": {"covered": {"rev-vdW-DF2": 2.45, "r²SCAN+rVV10": 2.58, "optB88-vdW": 2.48, "RPBE": 2.38, "range": "0.20 eV, 8% of their mean size (0.13 eV without RPBE)"}, "clean": {"rev-vdW-DF2": 2.7, "r²SCAN+rVV10": 2.94, "optB88-vdW": 2.7, "RPBE": 2.6}}, "reaction_energy_eV": {"covered": {"rev-vdW-DF2": -2.45, "r²SCAN+rVV10": -2.58, "optB88-vdW": -2.47, "RPBE": -2.38, "range": "0.20 eV, 8% of their mean size (0.13 eV without RPBE)", "signs": "agree"}}, "rise_of_the_top_from_the_clean_face_eV": {"rev-vdW-DF2": -0.04, "r²SCAN+rVV10": -0.05, "optB88-vdW": -0.05, "RPBE": 0.06, "range": "0.11 eV, of values near zero (0.01 eV without RPBE)", "signs": "differ, but only by RPBE's"}, "rates": {"about": "By transition-state theory, at kT/h over the highest in free energy of the top and the two sides, with no tunnelling, diffusion or count of equivalent paths. Where two fragments meet, a constant is per site, and is to be multiplied by both coverages. The adsorbate's atoms vibrate harmonically on a rigid slab, with imaginary modes and those under 50 cm⁻¹ raised to that, which understates the entropy of what is loosely bound. They leave out the layer's own vibrations and the entropy of its arrangements.", "°C": [200, 300, 400], "forward": {"rev-vdW-DF2_zero_point_change_to_the_top_eV": 0.0, "rev-vdW-DF2_prefactor_over_the_top_at_300_°C_per_s": "1.2e+13", "log10_rate_constant_per_s": {"rev-vdW-DF2": [13.0, 13.1, 13.1], "r²SCAN+rVV10": [13.0, 13.1, 13.1], "optB88-vdW": [12.9, 13.0, 13.1], "RPBE": [12.9, 13.0, 13.1], "range": [0.1, 0.1, 0.0], "range_without_RPBE": [0.1, 0.1, 0.0]}}, "backward": {"rev-vdW-DF2_zero_point_change_to_the_top_eV": 0.0, "rev-vdW-DF2_prefactor_over_the_top_at_300_°C_per_s": "1.6e+13", "log10_rate_constant_per_s": {"rev-vdW-DF2": [-13.0, -8.3, -5.1], "r²SCAN+rVV10": [-14.3, -9.5, -6.0], "optB88-vdW": [-13.3, -8.6, -5.3], "RPBE": [-12.2, -7.7, -4.6], "range": [2.1, 1.8, 1.4], "range_without_RPBE": [1.3, 1.2, 0.9]}}, "from_the_gas": {"about": "Of an ideal gas that is trapped at every collision, and then either leaves or takes this step, on 15 sites a nm². It assumes a free way to where the path begins, which may be a ready hole in the layer, so the real chance may be orders of magnitude lower.", "collisions_per_site_and_s_at_10_Pa": [14000.0, 13000.0, 12000.0], "log10_chance_per_collision_if_the_way_in_is_free": {"rev-vdW-DF2": [0.0, 0.0, 0.0], "r²SCAN+rVV10": [0.0, 0.0, 0.0], "optB88-vdW": [0.0, 0.0, 0.0], "RPBE": [0.0, 0.0, 0.0], "range": [0.0, 0.0, 0.0], "range_without_RPBE": [0.0, 0.0, 0.0]}}}, "in_rev-vdW-DF2": {"apart": {"O2*": "O to 1 Ir (×2)", "O*": "O to 2 Ir"}, "along_the_path": {"before": {"eV_against_the_top_on_the_structures_mesh": 0.0, "parting_O1–O2_Å": 1.44, "bonded": "O to 1 Ir (×2)"}, "top": {"eV_against_the_top_on_the_structures_mesh": 0.0, "parting_O1–O2_Å": 1.44, "bonded": "O to 1 Ir (×2)"}, "after": {"eV_against_the_top_on_the_structures_mesh": -1.05, "parting_O1–O2_Å": 2.77, "bonded": "O to 1 Ir (×2)"}}, "at_the_top": {"bonds_to_the_slab_Å": {"O1–Ir(s)": [1.94], "O2–Ir(s)": [1.94]}, "own_bonds_Å": {"O1–O2": 1.44}, "bader_charge_e": -0.77, "bader_charges_e": {"O1": -0.38, "O2": -0.39}, "work_function_eV": {"the_layer_alone": 4.35, "with_it": 4.79}, "wavenumbers_cm-1": "85 260 275 436 560 609", "to_the_nearest_spectators_Å": ["O2–H(l) 2.47", "O1–H(l) 2.59"], "structure_Å": "O1 0.00 0.00 1.79; O2 -1.12 0.90 1.79; Ir(s) 0.19 -0.75 0.01; Ir(s) -1.90 0.93 0.01; H(l) -3.16 2.06 2.56; H(l) 1.98 -1.50 2.50"}}, "doubts": ["The barrier to getting through the layer from the gas has no estimate here, and may be what limits this step."], "notes_on_the_results": {"doubts": ["Another path has a saddle in rev-vdW-DF2, at +0.50 eV from this top."]}, "run_times": ["a search for a fragment's layers with the learned potential PET-MAD (136 atoms): 4,141 s on 16 vCPUs (AMD EPYC).", "anneals by molecular dynamics, and relaxations with a learned potential, and not DFT (88 atoms): 62 s on one shared H100.", "relaxations with a learned potential, and not DFT (88 atoms): 2 s on one shared H100.", "rev-vdW-DF2 relaxation of a slab in our DFT code, 4 runs (88 atoms): 135 to 250 s each on 16 vCPUs (AMD EPYC).", "rev-vdW-DF2 single point on a slab in our DFT code, with a search for lower electronic states, 4 runs (88 to 90 atoms): 65 to 674 s each on 16 vCPUs (AMD EPYC, Intel Xeon).", "a search for a fragment's poses with the learned potential PET-MAD (74 atoms): 210 s on 16 vCPUs (AMD EPYC).", "a search for a step's saddles with the learned potential PET-MAD, 2 runs (74 to 90 atoms): 1,000 to 1,167 s each on 16 vCPUs (AMD EPYC, Intel Xeon).", "a search for a fragment's poses among spectators with the learned potential PET-MAD (90 atoms): 401 s on 16 vCPUs (AMD EPYC).", "rev-vdW-DF2 search for a saddle and its ends in our DFT code, with the learned potential PET-MAD choosing the steps (90 atoms): 2,133 s on 16 vCPUs (Intel Xeon).", "r²SCAN+rVV10 single point on a slab in our DFT code, with a search for lower electronic states, 2 runs (88 to 90 atoms): 176 to 243 s each on 16 vCPUs (AMD EPYC).", "optB88-vdW single point on a slab in our DFT code, with a search for lower electronic states, 2 runs (88 to 90 atoms): 60 to 123 s each on 16 vCPUs (AMD EPYC, Intel Xeon).", "RPBE single point on a slab in our DFT code, with a search for lower electronic states, 2 runs (88 to 90 atoms): 40 to 71 s each on 16 vCPUs (AMD EPYC).", "rev-vdW-DF2 force constants of an adsorbate by finite differences in our DFT code (90 atoms): 473 s on 16 vCPUs (Intel Xeon)."]}